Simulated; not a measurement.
{"formula": "PbYbCuSe3", "space_group": "Pnma", "property": "Bader charges", "method": {"name": "r²SCAN, with Bader's analysis of the density", "program": "our DFT code", "known_error": "In our tests on over 100 crystals, our DFT code's and VASP's mean charges of an element differed by 0.01 e in the median, and by about 0.3 e at most, in perchlorates, where our DFT code's match a calculation with all the electrons."}, "notes": ["Sites are numbered by element in the order of the structure's list, and are given only where an element's atoms differ by 0.05 e or more.", "A Bader charge is not an oxidation state: in a salt it's usually smaller, and in an alloy it also counts how the atoms share the space.", "Our own script averages the atoms' charges, and gives any maximum of the density on a bond between two like atoms of a non-metal or metalloid to those atoms.", "Electrons between the atoms, as in an electride, count as an atom's unless the density has a maximum there.", "The values leave out spin–orbit coupling.", "The remaining notes are on the crystal's structure and ground state.", "r²SCAN binds trivalent Yb too weakly, by about 0.6 eV for each Yb atom beyond its usual error, and divalent YbCl₂ by 0.4, in our tests against measurement. It also puts Yb's filled 4f levels too high, which narrows the gap of a compound of divalent Yb or closes it.", "r²SCAN can give a metal moments that are too large, or that the real one lacks, and can choose the wrong order."], "caution": "The crystal's structure or ground state is in some doubt; see the notes after the results.", "structure": {"cell": {"a": 10.632, "b": 4.016, "c": 13.605}, "sites": [["Pb", "4c", 0.2226, 0.25, 0.0069], ["Yb", "4c", 0.4818, 0.25, 0.243], ["Cu", "4c", 0.2643, 0.25, 0.7226], ["Se", "4c", 0.091, 0.25, 0.6069], ["Se", "4c", 0.2349, 0.25, 0.327], ["Se", "4c", 0.4509, 0.25, 0.6157]], "relaxed_in": "r²SCAN", "starting_structure": "a calculated one from the Materials Project"}, "values": {"mean_charges_e": {"Pb": 1.06, "Yb": 1.7, "Cu": 0.34, "Se": -1.03}, "charges_of_unlike_sites_e": {"Se1": -1.03, "Se2": -1.01, "Se3": -1.06}, "mean_basin_volumes_Å3": {"Pb": 24.9, "Yb": 15.2, "Cu": 14.0, "Se": 30.4}}, "ground_state": {"method": "r²SCAN", "program": "our DFT code", "energy_above_hull_meV_per_atom": 13, "magnetic_order": "antiferromagnetic"}, "notes_on_the_results": {"notes": ["The remaining notes are on the crystal's structure and ground state.", "In its magnetic order, a distortion strains the crystal by up to 0.2%, which is averaged out in the structure that is given.", "With an open 4f shell on Yb, the crystal may really have a gap: in our tests r²SCAN left none in NaYbS₂, to which HSE06 gave 2.2 eV."]}, "run_times": {"this_property": ["Our DFT code, r²SCAN single point with Bader charges (48 atoms, 80 k-points, spin-polarised): 59 min on 16 vCPUs (Intel Xeon)."]}}